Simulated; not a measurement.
{"formula": "SrThNb2O8", "space_group": "I-4", "property": "band gap", "method": {"name": "HSE06, without phonons or spin–orbit coupling, but for the values that name the coupling", "program": "dft"}, "notes": ["HSE06's band edges were sought on its k-mesh, at points where the ground state's bands lie at or near their edges, and where its own levels pointed to a narrower gap. So a place that symmetry doesn't fix is usually taken from those bands, and is only rough.", "The change that spin–orbit coupling makes to the gap is from HSE06 made self-consistent with it.", "Coordinates of k are in the reciprocal axes of the conventional cell."], "values": {"band_gap_eV": 5.61, "gap_type": "indirect", "valence_top_at": "near k = (0.33, 0.03, 1)", "conduction_bottom_at": "zone-boundary point k = (0, 0, 1)", "least_direct_gap_eV": 5.65, "least_direct_gap_at": "zone-boundary point k = (0, 0, 1)", "band_gap_with_spin_orbit_eV": 5.58, "least_direct_gap_with_spin_orbit_eV": 5.64}, "structure": {"cell": {"a": 5.373, "c": 11.512}, "sites": [["Sr", "2a", 0, 0, 0], ["Th", "2c", 0, 0.5, 0.25], ["Nb", "2b", 0, 0, 0.5], ["Nb", "2d", 0, 0.5, 0.75], ["O", "8g", 0.1548, 0.2434, 0.4093], ["O", "8g", 0.1733, 0.7443, 0.8322]], "relaxed_in": "r²SCAN", "starting_structure": "a calculated one from the Alexandria database"}, "ground_state": {"method": "r²SCAN", "program": "dft", "energy_above_hull_meV_per_atom": 20, "band_gap_eV": 4.54, "band_gap_with_spin_orbit_eV": 4.51, "magnetic_order": "none"}, "notes_on_the_results": {"on_the_method": {"known_error": "In our tests on 35 oxides of early transition metals to which it gave over 4 eV, HSE06's gap was always wider than the measured one, mostly an edge of absorption, by 1.0 eV on average."}}, "run_times": {"this_property": ["HSE06 single point with band energies, 2 runs (12 atoms): 14 s (32 k-points, bands at 4 k-points) and 16 s (3×3×3 k-mesh, bands at 2 k-points) on 16 vCPUs (Intel Xeon).", "HSE06+SOC single point with band energies (12 atoms, 3×3×3 k-mesh, bands at 2 k-points): 82 s on 16 vCPUs (Intel Xeon).", "Together these used 30 vCPU-minutes."]}}